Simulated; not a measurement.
{"formula": "HfTiAuN", "space_group": "Cmcm", "property": "relaxed structure and formation energy", "method": {"name": "r²SCAN", "program": "our DFT code", "known_error": "On compounds other than oxides and halides in our tests, it missed measured formation enthalpies by 0.06 eV per atom and volumes by 1.6% on average. Its competing phases and elements may have used any of our builds. Put on one zero, their energies agreed within 0.13 meV per atom in nine of ten, but about one magnetic run in fifty ended in another state."}, "notes": ["A learned potential took the relaxation's first steps, and DFT finished it. No distortion of lower symmetry was looked for, except any that an order of spins or orbitals brings, so the crystal may be unstable against one.", "The values with spin–orbit coupling rest on a further run, with no atom moved. All the others leave it out. In our tests on six compounds, our DFT code and VASP differed by 0.01 eV per atom on average in the coupling's effect on the formation energy.", "The hull is built from a list of measured and predicted phases of these elements, in the same method. Most of those were relaxed by a learned potential and then loosely by DFT, which in a few left the potential's cell as it was.", "In our tests the cohesive energies of 22 transition metals missed by 0.4 eV per atom on average, and a compound carries its elements' errors in proportion.", "The states at the Fermi level are averaged over about 0.1 eV.", "The formation energy is relative to hcp Hf, ω-Ti (lower in r²SCAN than its usual form), fcc Au and N₂ molecules.", "Our list of phases has no other structure of this formula, so none was compared."], "values": {"formation_energy_eV_per_atom": -1.318, "energy_above_hull_meV_per_atom": 0, "cohesive_energy_eV_per_atom": 6.13, "band_gap_eV": 0.0, "states_at_fermi_level_per_eV_per_atom": 0.28, "unenhanced_sommerfeld_coefficient_mJ_per_K2_per_mol_of_atoms": 0.67, "density_g_per_cm3": 12.64, "volume_Å3_per_atom": 14.36, "magnetic_order": "none", "formation_energy_with_spin_orbit_eV_per_atom": -1.337, "band_gap_with_spin_orbit_eV": 0.0, "states_at_fermi_level_with_spin_orbit_per_eV_per_atom": 0.29, "dimensions_of_bonding": 3, "is_polar": false, "nearest_neighbours_Å": {"Ti–N": 2.09, "Hf–N": 2.19, "Au–Au": 2.74}, "neighbours": {"Hf": "2 N at 2.19 Å (91° apart), 6 Au (4 at 2.87 and 2 at 3.17 Å), 5 Ti (1 at 2.93 and 4 at 3.20 Å) and 2 Hf at 3.12 Å", "Ti": "4 N (2 at 2.09 and 2 at 2.17 Å), 1 Au at 2.84 Å, 6 Ti (4 at 2.90 and 2 at 3.12 Å) and 5 Hf (1 at 2.93 and 4 at 3.20 Å)", "Au": "4 Au (2 at 2.74 and 2 at 3.12 Å), 1 Ti at 2.84 Å and 6 Hf (4 at 2.87 and 2 at 3.17 Å)", "N": "4 Ti (2 at 2.09 and 2 at 2.17 Å) and 2 Hf at 2.19 Å [NTi₄Hf₂ octahedron, angles 86 to 97°]"}, "lowest_mixture_of_other_formulas": [{"formula": "Ti6N5", "space_group": "C2/m", "share_of_atoms": 0.458, "formation_energy_eV_per_atom": -1.854, "structure_is_from": "Alexandria"}, {"formula": "Hf3Au4", "space_group": "I4/mmm", "share_of_atoms": 0.365, "formation_energy_eV_per_atom": -0.602, "structure_is_from": "OQMD"}, {"formula": "Hf2AuN", "space_group": "Cmcm", "share_of_atoms": 0.125, "formation_energy_eV_per_atom": -1.276, "structure_is_from": "Alexandria"}, {"formula": "Hf3AuN", "space_group": "Cmcm", "share_of_atoms": 0.052, "formation_energy_eV_per_atom": -1.121, "structure_is_from": "OQMD"}], "energy_above_that_mixture_meV_per_atom": -31}, "structure": {"cell": {"a": 3.122, "b": 17.064, "c": 4.313}, "sites": [["Hf", "4c", 0, 0.1122, 0.25], ["Ti", "4c", 0, 0.2837, 0.25], ["Au", "4c", 0, 0.4503, 0.25], ["N", "4c", 0, 0.7024, 0.25]], "relaxed_in": "r²SCAN", "before_relaxation": {"source": "a calculated one from the Open Quantum Materials Database", "space_group": "Cmcm", "cell": {"a": 3.132, "b": 17.106, "c": 4.338}, "sites": [["Hf", "4c", 0, 0.1123, 0.25], ["Ti", "4c", 0, 0.283, 0.25], ["Au", "4c", 0, 0.4498, 0.25], ["N", "4c", 0, 0.7015, 0.25]]}}, "notes_on_the_results": {"notes": ["Through its 4 N, Ti shares edges with 4 Ti, and corners with 4 Ti (Ti–N–Ti 97 to 167°). That count leaves out Hf and Au.", "No lower state came from starting with parallel spins.", "Its electrons could fill whole bands, but these overlap the next by at least 0.82 eV."]}, "run_times": {"relaxation_and_ground_state": ["The learned potential PET-MAD, first guess at the structure, which DFT may not use (8 atoms): 15 s on 4 vCPUs (AMD EPYC).", "Our DFT code, r²SCAN single point, 5 runs (8 atoms): from 9 s (336 k-points, light settings) to 27 s (960 k-points) on 4 vCPUs (AMD EPYC), summing to 81 s.", "Our DFT code, r²SCAN relaxation (8 atoms, 384 k-points, 6 steps): 11 s on 16 vCPUs (AMD EPYC).", "Our DFT code, r²SCAN single point with band energies, 2 runs (8 atoms, 450 k-points): 14 s (bands at 346 k-points) and 22 s (bands at 1,105 k-points) on 16 vCPUs (AMD EPYC).", "Our DFT code, r²SCAN single point with band energies, 2 runs (8 atoms, 450 k-points): 18 s (bands at 36 k-points) and 19 s (bands at 26 k-points) on 4 vCPUs (AMD EPYC).", "Our DFT code, r²SCAN single point with density of states (8 atoms, 189 k-points, 1,512-point k-mesh for the density of states): 11 s on 16 vCPUs (AMD EPYC).", "Our DFT code, r²SCAN+SOC single point with density of states (8 atoms, 189 k-points, 1,512-point k-mesh for the density of states): 31 s on 16 vCPUs (AMD EPYC).", "Together these used 33 vCPU-minutes."]}}